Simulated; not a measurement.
{"formula": "Ru5CuAl6", "space_group": "Immm", "property": "Mössbauer parameters", "of": {"nucleus": "99Ru"}, "method": {"name": "r²SCAN", "program": "dft", "known_error": "In our tests its isomer shifts missed 11 measured ones by 0.06 mm/s on average, of a range of 1.9."}, "notes": ["The parameters are for atoms at rest. Velocities are for the γ ray of 89.4 keV. The coupling is eQVzz, for the excited level's tabulated quadrupole moment Q of +231 mb (Stone, IAEA, INDC(NDS)-0833, 2021). A site's number counts its element's sites in the structure's order.", "The isomer shift is against Ru metal, from the density at the nucleus by a straight line that is fitted to the measured shifts of 11 sites. Four of those are complex ions, which we calculated in salts of our own choice. We haven't compared this nucleus's calculated couplings with measured ones."], "structure": {"cell": {"a": 4.194, "b": 6.024, "c": 12.535}, "sites": [["Ru", "2a", 0, 0, 0], ["Ru", "4i", 0, 0, 0.345], ["Ru", "4j", 0.5, 0, 0.1693], ["Cu", "2d", 0.5, 0, 0.5], ["Al", "4h", 0, 0.2673, 0.5], ["Al", "8l", 0, 0.242, 0.1709]], "relaxed_in": "r²SCAN", "starting_structure": "a calculated one from the Alexandria database"}, "values": {"sites": {"Ru1": {"isomer_shift_mm_per_s": -0.39, "quadrupole_coupling_mm_per_s": 0.85, "Vzz_1e21_V_per_m2": 11.0, "asymmetry": 0.04, "Vzz_axis": "along b"}, "Ru2": {"isomer_shift_mm_per_s": -0.45, "quadrupole_coupling_mm_per_s": -0.37, "Vzz_1e21_V_per_m2": -4.83, "asymmetry": 0.18, "Vzz_axis": "along b"}, "Ru3": {"isomer_shift_mm_per_s": -0.43, "quadrupole_coupling_mm_per_s": 0.1, "Vzz_1e21_V_per_m2": 1.32, "asymmetry": 0.03, "Vzz_axis": "along a"}}, "mean_isomer_shift_mm_per_s": -0.43}, "ground_state": {"method": "r²SCAN", "program": "dft", "energy_above_hull_meV_per_atom": 0, "magnetic_order": "none"}, "notes_on_the_results": {"notes": ["By Löwdin's projections, Ru1's d orbitals hold 7.71 electrons, and dxy + dx²−y² − (dxz + dyz)/2 − dz² is −0.09, with z along the axis of Vzz; Ru2's d orbitals hold 7.70 electrons, and dxy + dx²−y² − (dxz + dyz)/2 − dz² is +0.02, with z along the axis of Vzz; Ru3's d orbitals hold 7.68 electrons, and dxy + dx²−y² − (dxz + dyz)/2 − dz² is +0.01, with z along the axis of Vzz. These counts move charge from anions to cations, so they compare only between sites with like neighbours, and to about 0.03 electron. A positive imbalance makes Vzz more positive, but uneven p orbitals, which aren't counted, often outweigh it."]}, "run_times": {"this_property": ["r²SCAN single point with electric field gradients (12 atoms, 1,125 k-points): 12 s on 16 vCPUs (AMD EPYC).", "r²SCAN single point with electric field gradients (12 atoms, 540 k-points): 24 s on 4 vCPUs (AMD EPYC).", "r²SCAN single point (12 atoms, 540 k-points): 31 s on 4 vCPUs (AMD EPYC).", "Together these used 6.9 vCPU-minutes."]}}